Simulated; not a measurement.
{"material": "Hf0.5Zr0.5O2 with Al on 12.5% of the cation sites and compensating vacancies on 3.12% of the O sites, as a (001) film at 0% biaxial strain", "series": ["Hf0.5Zr0.5O2 with 2n Al on cation sites and n anion vacancies, in a cell of 32 formula units, as a (001) film at 0% strain: the number n changes", "Fluorite oxides with 4 Al on cation sites and 2 anion vacancies, in a cell of 32 formula units, as a (001) film at 0% strain: the host changes", "Hf0.5Zr0.5O2 with 4 X on cation sites and 2 anion vacancies, in a cell of 32 formula units, as a (001) film at 0% strain: the element X changes", "Hf0.5Zr0.5O2 with 4 Al on cation sites and 2 anion vacancies, in a cell of 32 formula units, as a (001) film: the strain changes"], "method": "Plane-wave PAW DFT in our DFT code, with static nuclei, in a neutral periodic cell of 32 formula units, Hf14Zr14Al4O62. Structures were searched with the learned potential PET-MAD, which also proposed the steps, and relaxed on r²SCAN+rVV10's forces at the k-point (¼, ¼, ¼). Values in r²SCAN, PBEsol and LDA are each relaxed again in that functional, on its own lattice, and HSE06's are single points on the r²SCAN+rVV10 structures. Energies, gaps and charges are taken on four k-points that include Γ, after a search for lower electronic states, which also tries spin in the main method, and in the others if the gap is narrow. A gap is between the last filled and the first empty level there, a defect's included. The smooth cutoff is centred at 570 eV, or 510 eV in HSE06. The film is a bulk cell with no surfaces, whose plane is held at this strain from the same composition's stress-free polar phase (positive is tensile). It can stretch and shear out of that plane. The polar phase's long axis is a, its polar and spacer layers alternate along b, and its polar axis is c. Space groups are those of the pure oxides. The starting state was tested for a plateau by relaxing its atoms further, towards 0.001 eV/Å, and then its cell if they moved, and any fall of over 0.5 meV per formula unit was kept. The reversed states and any minimum on a route weren't tested so. The cations are in one fixed quasi-random arrangement. Coordinations are Hoppe's effective ones, with their weighted bond lengths. The dopants' and vacancies' sites aren't searched again in the reversed state, so it can differ in energy. Uniform reversal is a climbing elastic band on which the rows of anions along c are held in step, as is the ions' net shift along a and b. The atoms are otherwise free. A barrier is its top over the starting state. That top wasn't tested for a second unstable direction, so a lower way may lie beside it. The polarisation is half the charge that a reversal moves along c, by Berry phases. Those phases, and the images' and the reversed state's energies, are at (¼, ¼, ¼). The steepest slope is the field along c at which the band's own path would run downhill throughout. Nothing is relaxed in a field, so it only estimates the intrinsic coercive field. Real films switch by nuclei and moving walls, at lower fields.", "known_errors": ["The checks against measurements give mean differences, for r²SCAN+rVV10 unless another method is named. Our marks were set beforehand. A value's is in brackets, and changes between compositions or stresses have to be within 50% of their size, with 80% going the right way.", "The polarisation by the tetragonal route, against spontaneous ones inferred from Y-doped HfO2 films: 12% off on 3 values (mark 20%). This met our marks.", "That polarisation, against √3 times the remanent one of (111) HfO2 films with Ce, Y or Zr: 2.1 times as large on 5 values (mark 20%); the changes are 46% off; 2 of 2 go the right way. This missed our marks. A remanent value counts only the part of a film that is polar and switches.", "The steepest slope of a uniform reversal's energy against its polarisation, on the route where it's least, against the coercive fields along c of (111) HfO2 films with Ce, Y or Zr: 7.7 times as large on 5 values (mark 50%). This missed our marks. Films switch by nuclei and moving walls.", "Barriers have no measured values. Other dopants weren't checked, nor the effects of vacancies or strain.", "VASP's r²SCAN+rVV10 differs by 4% on 22 barriers (of 74 meV per formula unit on average).", "In undoped crystals, on 24 barriers (of 106 meV per formula unit on average), the differences from the RPA are 5% for r²SCAN+rVV10, 7% for r²SCAN, 5% for PBEsol, 9% for LDA and 12% for HSE06.", "The free path is searched twice, the second time harder, and the lower sound one is kept. ", "Our DFT code warns that the Berry phases' mesh is coarse, but 2×2×4 k-points changed 15 polarisations by 0.3% at most.", "Another quasi-random arrangement of the dopants changed 48 uniform barriers by 11% on average, and 37 meV per formula unit at most."], "doubts": ["Some of these results are doubtful; see the notes after them."], "starting_state": {"r²SCAN+rVV10": {"a_b_c_A": [5.228, 4.997, 5.031], "angles_deg": [90.2, 89.3, 90.0], "volume_per_cation_site_A3": 32.86, "by_element": {"Al": {"coordination": 5.1, "bond_A": 1.903, "bader_charge_e": 2.59}, "Hf": {"coordination": 6.3, "bond_A": 2.112, "bader_charge_e": 2.72}, "Zr": {"coordination": 6.4, "bond_A": 2.132, "bader_charge_e": 2.68}, "O": {"coordination": 3.1, "bond_A": 2.088, "bader_charge_e": -1.39}}, "mean_anion_shifts_from_fluorite_A": {"tetragonal_along_a": 0.363, "polar_along_c": 0.193, "antipolar_along_c": 0.251}, "mean_stress_in_the_plane_GPa": 0.2}, "gap_eV": {"r²SCAN+rVV10": 3.81, "HSE06": 4.92}}, "uniform_reversal": {"by the tetragonal structure": {"motion": "The threefold oxygens go back through their fluorite sites, and the same layers end polar.", "no_band_to_a_reversed_state": "In r²SCAN+rVV10 the reversed state relaxed to a structure nearer to the tetragonal phase. It ended 0.30 Å rms from the pure tetragonal phase, with 1 atom over 0.7 Å from its sites, and 16% of the way to the polar phase.", "r²SCAN+rVV10": {"tetragonal_minimum": "a distorted one, in which only 48% of the Hf and Zr that could have eight bonds keep them", "anions'_mean_travel_against_the_cations_A": 0.19, "effective_charge_of_an_anion_over_that_travel_e": -1.96, "images": {"charge_switched_uC_per_cm2": [0.0, 5.6, 12.0, 17.8, 24.2, 30.7, 35.2], "energy_meV_per_formula_unit": [0.0, 2.8, 4.7, 3.6, -1.9, -10.3, -14.6], "largest_force_left_eV_per_A": 0.05}}, "top": {"r²SCAN+rVV10": {"a_b_c_A": [5.228, 4.997, 5.034], "angles_deg": [89.9, 89.8, 90.0], "volume_per_cation_site_A3": 32.88, "by_element": {"Al": {"coordination": 4.9, "bond_A": 1.884, "bader_charge_e": 2.59}, "Hf": {"coordination": 6.2, "bond_A": 2.111, "bader_charge_e": 2.72}, "Zr": {"coordination": 6.3, "bond_A": 2.136, "bader_charge_e": 2.68}, "O": {"coordination": 3.1, "bond_A": 2.085, "bader_charge_e": -1.39}}, "mean_anion_shifts_from_fluorite_A": {"tetragonal_along_a": 0.334, "polar_along_c": 0.124, "antipolar_along_c": 0.175}, "mean_stress_in_the_plane_GPa": 0.7}, "gap_eV": {"r²SCAN+rVV10": 3.98, "HSE06": 5.11}}}, "with the layers changing roles": {"motion": "The spacer layers turn polar as the polar ones turn into spacers. Halfway is the Pbcn structure, or the tetragonal one where the antipolar shift vanishes.", "no_band_to_a_reversed_state": "In r²SCAN+rVV10 the reversed state relaxed to a structure nearer to the tetragonal phase. It ended 0.36 Å rms from the pure tetragonal phase, with 2 atoms over 0.7 Å from its sites, and 14% of the way to the antipolar phase."}, "across the cation planes": {"motion": "The threefold oxygens go on through a plane of cations, by the Pbcm structure. That moves charge the opposite way to the other two routes.", "no_band_to_a_reversed_state": "In r²SCAN+rVV10 the reversed state relaxed to a structure nearer to the tetragonal phase. It ended 0.36 Å rms from the pure tetragonal phase, with 3 atoms over 0.7 Å from its sites, and 19% of the way to the polar phase."}}, "notes_on_the_results": {"doubts": ["In r²SCAN the stress-free polar phase wasn't kept, so it has no film.", "In LDA the stress-free polar phase wasn't kept, so it has no film.", "Of two searches for the stress-free polar phase, before any neutral vacancy was added, the less distorted cell was kept, which lay 25% of the way to another phase or variant. The other, at 27%, was 28 meV per formula unit lower in r²SCAN+rVV10."]}, "run_times": ["tighter r²SCAN+rVV10 relaxations of the phases in our DFT code, 6 runs (94 atoms): 68 to 133 s each on 8 vCPUs (AMD EPYC, AMD EPYC 9755, Intel Xeon 6975P-C).", "one route's r²SCAN+rVV10 relaxations and elastic bands in our DFT code, with starts and steps from PET-MAD, 3 runs (94 atoms): 346 to 1,373 s each on 8 vCPUs (AMD EPYC 9755).", "r²SCAN+rVV10 single points in our DFT code, with a search for lower electronic states and Bader charges (94 atoms): 1,411 s on 8 vCPUs (AMD EPYC 9755).", "the phases, bands and saddle relaxed again in r²SCAN, in our DFT code, with steps from PET-MAD (94 atoms): 180 s on 8 vCPUs (AMD EPYC 9755).", "the phases, bands and saddle relaxed again in PBEsol, in our DFT code, with steps from PET-MAD (94 atoms): 232 s on 8 vCPUs (Intel Xeon 6975P-C).", "tighter PBEsol relaxations of the phases in our DFT code (94 atoms): 242 s on 8 vCPUs (AMD EPYC 9755).", "PBEsol single points in our DFT code, with a search for lower electronic states (94 atoms): 114 s on 8 vCPUs (AMD EPYC 9755).", "the phases, bands and saddle relaxed again in LDA, in our DFT code, with steps from PET-MAD (94 atoms): 182 s on 8 vCPUs (AMD EPYC 9755).", "HSE06 single points in our DFT code, with a search for lower electronic states (94 atoms): 48 s on one H100.", "r²SCAN+rVV10 single points in our DFT code, with a search for lower electronic states and Berry phases (94 atoms): 411 s on 8 vCPUs (AMD EPYC 9755)."]}